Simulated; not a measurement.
{"formula": "Na3Mn2InSe6", "space_group": "C2/m", "property": "Bader charges", "method": {"name": "r²SCAN, with Bader's analysis of the density", "program": "our DFT code", "known_error": "In our tests on over 100 crystals, our DFT code's and VASP's mean charges of an element differed by 0.01 e in the median, and by about 0.3 e at most, in perchlorates, where our DFT code's match a calculation with all the electrons."}, "notes": ["A Bader charge is not an oxidation state: in a salt it's usually smaller, and in an alloy it also counts how the atoms share the space.", "Our own script averages the atoms' charges, and gives any maximum of the density on a bond between two like atoms of a non-metal or metalloid to those atoms.", "Electrons between the atoms, as in an electride, count as an atom's unless the density has a maximum there.", "The remaining notes are on the crystal's structure and ground state.", "Without a U, r²SCAN can turn an insulating sulfide or selenide with moments into a metal, as r²SCAN did GaV₄S₈ in our tests, though most such metals had no gap in HSE06 either.", "r²SCAN can give a metal moments that are too large, or that the real one lacks, and can choose the wrong order."], "values": {"mean_charges_e": {"Na": 0.85, "Mn": 1.23, "In": 1.28, "Se": -1.05}, "mean_basin_volumes_Å3": {"Na": 9.6, "Mn": 11.6, "In": 16.3, "Se": 33.3}}, "structure": {"cell": {"a": 6.685, "b": 11.582, "c": 7.279, "beta": 107.89}, "sites": [["Na", "2a", 0, 0, 0], ["Na", "4g", 0, 0.3365, 0], ["Mn", "4h", 0, 0.1668, 0.5], ["In", "2d", 0, 0.5, 0.5], ["Se", "4i", 0.2243, 0, 0.7124], ["Se", "8j", 0.2448, 0.3267, 0.7121]], "relaxed_in": "r²SCAN", "starting_structure": "a calculated one from the Alexandria database"}, "ground_state": {"method": "r²SCAN", "program": "our DFT code", "energy_above_hull_meV_per_atom": 17, "magnetic_order": "ferromagnetic"}, "run_times": {"this_property": ["Our DFT code, r²SCAN single point with Bader charges (12 atoms, 480 k-points, spin-polarised): 2.6 min on 16 vCPUs (Intel Xeon)."]}}